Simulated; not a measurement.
{"formula": "La2Ge3Si", "space_group": "Imm2", "property": "electric field gradients and quadrupole couplings", "method": {"name": "r²SCAN", "program": "dft", "known_error": "In our tests on 74 crystals, 83 quadrupole couplings of various elements lay typically 10% from the measured ones, and within 25% four times in five, though small ones can be far off."}, "notes": ["The gradients are for atoms at rest. Vzz is the tensor's principal value of largest size. A coupling is the size of eQVzz/h, for the isotope's tabulated quadrupole moment Q (Stone, IAEA, INDC(NDS)-0833, 2021). A site's number counts its element's sites in the structure's order."], "caution": "Some of these results are doubtful; see the notes after them.", "values": {"sites": {"La1": {"Vzz_1e21_V_per_m2": -1.47, "asymmetry": 0.95, "Vzz_axis": "along b", "isotope": "139La", "quadrupole_coupling_size_MHz": 7.34, "highest_NQR_line_MHz": 1.42}, "La2": {"Vzz_1e21_V_per_m2": 2.22, "asymmetry": 0.5, "Vzz_axis": "along c", "isotope": "139La", "quadrupole_coupling_size_MHz": 11.1, "highest_NQR_line_MHz": 2.31}, "Ge1": {"Vzz_1e21_V_per_m2": -8.99, "asymmetry": 0.16, "isotope": "73Ge", "quadrupole_coupling_size_MHz": 42.6, "highest_NQR_line_MHz": 7.09}, "Ge2": {"Vzz_1e21_V_per_m2": -12.1, "asymmetry": 0.02, "isotope": "73Ge", "quadrupole_coupling_size_MHz": 57.2, "highest_NQR_line_MHz": 9.54}, "Ge3": {"Vzz_1e21_V_per_m2": -9.75, "asymmetry": 0.02, "isotope": "73Ge", "quadrupole_coupling_size_MHz": 46.2, "highest_NQR_line_MHz": 7.7}, "Si": {"Vzz_1e21_V_per_m2": -3.4, "asymmetry": 0.17}}}, "structure": {"cell": {"a": 4.319, "b": 4.33, "c": 15.114}, "sites": [["La", "2a", 0, 0, 0], ["La", "2b", 0, 0.5, 0.2507], ["Ge", "2a", 0, 0, 0.4126], ["Ge", "2a", 0, 0, 0.5827], ["Ge", "2b", 0, 0.5, 0.673], ["Si", "2b", 0, 0.5, 0.8342]], "relaxed_in": "r²SCAN", "starting_structure": "a calculated one from the Open Quantum Materials Database"}, "ground_state": {"method": "r²SCAN", "program": "dft", "energy_above_hull_meV_per_atom": 30, "magnetic_order": "none"}, "notes_on_the_results": {"notes": ["At Ge1, Ge2, Ge3 and Si, a coarser mesh of k-points may change the gradient by up to a quarter, or by 0.04 × 10²¹ V/m² where it is small.", "Where the asymmetry is near 1, Vzz's sign and axis say little."]}, "run_times": {"this_property": ["r²SCAN single point with electric field gradients, 2 runs (6 atoms): 19 s (1,536 k-points) and 35 s (3,087 k-points) on 16 vCPUs (AMD EPYC)."]}}